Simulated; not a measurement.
{"formula": "Ni2CoMn3(PO4)6", "space_group": "P1", "property": "magnetic ground state among collinear orders", "method": {"name": "r²SCAN+U (U = 2.4 eV on Ni, 2.3 eV on Co and 1.7 eV on Mn)", "program": "dft", "known_error": "On oxides and halides with a U in our tests, it told rightly whether a magnet has a net moment or is an antiferromagnet in 158 of 184, missed measured ordered moments by 0.3 μB on average, and gave an order to 10 of 11 that really have none. Its competing phases and elements may have used any of our builds. Put on one zero, their energies agreed within 0.13 meV per atom in nine of ten, but about one magnetic run in fifty ended in another state."}, "notes": ["The moments are spins alone, and a site's is that within a sphere whose radius is about 0.4 of its atom's shortest bond.", "A label such as Ni2 counts that element's sites, in the structure's order.", "In our tests on oxides, the gap in r²SCAN with a U missed measured ones by 0.5 eV on average, and was about as often too wide as too narrow.", "With a U, an order of the d orbitals can distort a crystal far more than it really does."], "caution": "Some of these results are doubtful; see the notes after them.", "structure": {"cell": {"a": 8.248, "b": 8.295, "c": 8.396, "alpha": 60.53, "beta": 61.13, "gamma": 61.46}, "sites": [["Ni", "1a", 0, 0, 0], ["Ni", "1a", 0.4972, 0.4987, 0.5013], ["Co", "1a", 0.3549, 0.3556, 0.3614], ["Mn", "1a", 0.1351, 0.1434, 0.1457], ["Mn", "1a", 0.6388, 0.6434, 0.6418], ["Mn", "1a", 0.8564, 0.8579, 0.8614], ["P", "1a", 0.0392, 0.7524, 0.4655], ["P", "1a", 0.2487, 0.5429, 0.9585], ["P", "1a", 0.4591, 0.037, 0.7494], ["P", "1a", 0.5432, 0.9554, 0.2499], ["P", "1a", 0.7459, 0.4609, 0.0402], ["P", "1a", 0.9498, 0.2523, 0.5506], ["O", "1a", 0.0463, 0.9198, 0.2663], ["O", "1a", 0.0835, 0.7445, 0.9386], ["O", "1a", 0.1127, 0.3133, 0.5181], ["O", "1a", 0.1899, 0.379, 0.991], ["O", "1a", 0.2387, 0.5942, 0.4495], ["O", "1a", 0.2603, 0.0426, 0.9065], ["O", "1a", 0.308, 0.5128, 0.1166], ["O", "1a", 0.3823, 0.9846, 0.1919], ["O", "1a", 0.4096, 0.5656, 0.7554], ["O", "1a", 0.4504, 0.2386, 0.5897], ["O", "1a", 0.507, 0.8826, 0.6703], ["O", "1a", 0.5142, 0.1156, 0.3067], ["O", "1a", 0.5631, 0.7515, 0.4158], ["O", "1a", 0.5862, 0.4483, 0.2389], ["O", "1a", 0.6175, 0.9915, 0.8251], ["O", "1a", 0.6736, 0.5088, 0.881], ["O", "1a", 0.7465, 0.934, 0.0865], ["O", "1a", 0.747, 0.4147, 0.5741], ["O", "1a", 0.8219, 0.6175, 0.9994], ["O", "1a", 0.8807, 0.68, 0.5035], ["O", "1a", 0.9071, 0.2617, 0.0492], ["O", "1a", 0.9344, 0.0852, 0.7518], ["O", "1a", 0.9766, 0.1964, 0.3937], ["O", "1a", 0.9955, 0.8205, 0.625]], "relaxed_in": "r²SCAN+U (U = 2.4 eV on Ni, 2.3 eV on Co and 1.7 eV on Mn)", "starting_structure": "a calculated one from the Materials Project"}, "values": {"magnetic_order": "ferrimagnetic", "kind_of_order_is_decided_in_this_method": false, "net_moment_μB_per_formula_unit": 0.0, "site_moments_μB": {"Ni2": 1.75, "Ni1": -1.75, "Co": -3.04, "Mn1": 3.27, "Mn3": -2.53, "Mn2": 2.55, "O3": -0.11, "O7": -0.06, "O12": -0.07, "O24": -0.03, "O19": -0.03, "O15": -0.04, "O1": -0.04, "O11": 0.03, "O5": -0.03, "O14": -0.06, "O10": -0.05}, "list_of_orders": [{"order": "the ground state's order (spins opposed in all of the Mn1–Ni1 pairs at 2.86 Å, none of the Mn3–Ni1 pairs at 2.86 Å, all of the Co–Ni2 pairs at 2.86 Å and all of the Co–Mn1 pairs at 4.36 Å)", "energy_meV_per_magnetic_atom": -6.2}, {"order": "spins opposed in none of the Mn1–Ni1 pairs at 2.86 Å, all of the Mn3–Ni1 pairs at 2.86 Å, all of the Co–Ni2 pairs at 2.86 Å and all of the Co–Mn1 pairs at 4.36 Å", "energy_meV_per_magnetic_atom": -5.2}, {"order": "spins opposed in all of the Mn1–Ni1 pairs at 2.86 Å, none of the Mn3–Ni1 pairs at 2.86 Å, none of the Co–Ni2 pairs at 2.86 Å and all of the Co–Mn1 pairs at 4.36 Å", "energy_meV_per_magnetic_atom": -4.3}, {"order": "parallel spins", "energy_meV_per_magnetic_atom": 0}, {"order": "Co opposed to Ni and Mn (spins opposed in none of the Mn1–Ni1 pairs at 2.86 Å, none of the Mn3–Ni1 pairs at 2.86 Å, all of the Co–Ni2 pairs at 2.86 Å and all of the Co–Mn1 pairs at 4.36 Å)", "energy_meV_per_magnetic_atom": 0.0}, {"order": "Co and Mn opposed to Ni (spins opposed in all of the Mn1–Ni1 pairs at 2.86 Å, all of the Mn3–Ni1 pairs at 2.86 Å, all of the Co–Ni2 pairs at 2.86 Å and none of the Co–Mn1 pairs at 4.36 Å)", "energy_meV_per_magnetic_atom": 2.4}, {"order": "Mn opposed to Ni and Co (spins opposed in all of the Mn1–Ni1 pairs at 2.86 Å, all of the Mn3–Ni1 pairs at 2.86 Å, none of the Co–Ni2 pairs at 2.86 Å and all of the Co–Mn1 pairs at 4.36 Å)", "energy_meV_per_magnetic_atom": 4.0}]}, "ground_state": {"method": "r²SCAN+U", "program": "dft", "energy_above_hull_meV_per_atom": 40}, "notes_on_the_results": {"notes": ["By their coarse meshes of k-points, the list's energies can be several meV off.", "The crystal's relaxation began in space group R3 with 36 atoms in the primitive cell, and didn't keep that symmetry.", "Spins are opposed in all of the Mn1–Ni1 pairs at 2.86 Å and in all of the Co–Ni2 pairs at 2.86 Å.", "This is the lowest state found from 46 collinear starts. The list's distances and energies, per Ni or Co or Mn atom, are from rougher runs with fewer k-points, on the structure relaxed from parallel spins. With the two compared states relaxed and with the full k-points, this state lies 6.4 meV per Ni or Co or Mn atom below parallel spins. The list leaves out further states, from −3.1 up.", "The electrons with a U may settle in several states, and this is the lowest that a search found in this cell. The orbitals with a U have less symmetry than the starting structure, and the atoms were free to follow."]}}